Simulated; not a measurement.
{"formula": "K3SbTe3", "space_group": "P2_13", "property": "infrared spectrum", "method": {"name": "r²SCAN+rVV10, from the harmonic vibrations at Γ and the Born charges, with the response to a field in r²SCAN", "program": "dft", "known_error": "In our tests of r²SCAN on 200 measured infrared and Raman lines of 41 crystals, half of the frequencies were within 1.6% and nine in ten within 7%, soft ones worst, but no intensity was compared with a measurement."}, "notes": ["By symmetry, the optical modes are 7A + 7E, seen in Raman spectra alone; and 20T, seen in both Raman and infrared spectra.", "The lines are at their harmonic, transverse frequencies. Stability away from Γ wasn't calculated. Only some are described one by one, mostly the strongest. Intensities are areas, averaged over directions and for a mole of the formula as it's written. A relative one has the largest as 100, and is null where symmetry forbids the line. Only the main shares of the kinetic energy are given. A line with no motion named may still stretch bonds.", "The values leave out spin–orbit coupling.", "The remaining notes are on the crystal's structure and ground state.", "The gap in r²SCAN+rVV10 is typically 20 to 30% too narrow, by our tests.", "With spin–orbit coupling a gap in r²SCAN+rVV10 is usually too narrow, so it needn't be nearer the real one than the gap without."], "caution": "The crystal's structure or ground state is in some doubt; see the notes after the results.", "structure": {"cell": {"a": 10.304}, "sites": [["K", "4a", 0.0765, 0.0765, 0.0765], ["K", "4a", 0.3177, 0.3177, 0.3177], ["K", "4a", 0.826, 0.826, 0.826], ["Sb", "4a", 0.5319, 0.5319, 0.5319], ["Te", "12b", -0.0001, 0.2257, 0.3863]], "relaxed_in": "r²SCAN+rVV10", "starting_structure": "a measured one from the Crystallography Open Database"}, "values": {"infrared_active_lines": 20, "strongest_line_cm-1": 165, "its_intensity_km_per_mol": 146, "total_intensity_km_per_mol": 607, "highest_polar_longitudinal_frequency_cm-1": 177, "lines": [{"frequency_cm-1": 29, "symmetry": "E", "relative_intensity": null, "raman_active": true, "kinetic_energy": "Te 58%, Sb 34%", "motion": "shifts SbTe₃ groups"}, {"frequency_cm-1": 79, "symmetry": "T", "relative_intensity": 30, "raman_active": true, "kinetic_energy": "K 42%, Te 36%, Sb 21%"}, {"frequency_cm-1": 85, "symmetry": "T", "relative_intensity": 19, "raman_active": true, "kinetic_energy": "K 76%, Te 23%"}, {"frequency_cm-1": 93, "symmetry": "T", "relative_intensity": 43, "raman_active": true, "kinetic_energy": "K 88%"}, {"frequency_cm-1": 109, "symmetry": "T", "relative_intensity": 56, "raman_active": true, "kinetic_energy": "K 77%, Te 21%"}, {"frequency_cm-1": 114, "symmetry": "T", "relative_intensity": 20, "raman_active": true, "kinetic_energy": "K 85%"}, {"frequency_cm-1": 126, "symmetry": "T", "relative_intensity": 29, "raman_active": true, "kinetic_energy": "K 80%, Te 20%"}, {"frequency_cm-1": 138, "symmetry": "T", "relative_intensity": 69, "raman_active": true, "kinetic_energy": "K 88%"}, {"frequency_cm-1": 165, "symmetry": "T", "relative_intensity": 100, "raman_active": true, "kinetic_energy": "Sb 49%, Te 46%", "motion": "stretches Sb–Te"}, {"frequency_cm-1": 171, "symmetry": "T", "relative_intensity": 25, "raman_active": true, "kinetic_energy": "Sb 49%, Te 47%", "motion": "stretches Sb–Te"}], "all_absorbing_lines_cm-1": [33, 36, 40, 56, 57, 64, 70, 79, 85, 87, 93, 109, 114, 121, 126, 129, 138, 165, 167, 171], "their_relative_intensities": [1, 3, 0, 1, 0, 0, 0, 30, 19, 17, 43, 56, 20, 2, 29, 0, 69, 100, 0, 25]}, "ground_state": {"method": "r²SCAN+rVV10", "program": "dft", "energy_above_hull_meV_per_atom": 0, "magnetic_order": "none"}, "notes_on_the_results": {"notes": ["The Born charges, as means over directions and each element's atoms, are 1.12 for K, 1.66 for Sb and −1.67 for Te. A flat surface's strongest phonon polariton, at which the permittivity is −1, lies at 175 cm⁻¹.", "The remaining notes are on the crystal's structure and ground state.", "The ground state's band edges weren't searched for again with spin–orbit coupling, so its gap with that may be too wide."]}, "run_times": {"this_property": ["r²SCAN+rVV10 finite-difference Γ-point phonons with their ground state (28 atoms, 3×3×3 k-mesh): 40 min on 16 vCPUs (AMD EPYC).", "r²SCAN DFPT permittivity and Born charges with their ground state (28 atoms, 3×3×3 k-mesh, 4×4×4 k-mesh for the field's response in a reduced basis): 11 min on 16 vCPUs (Intel Xeon).", "Together these used 14 vCPU-hours."]}}